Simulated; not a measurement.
{"formula": "CoNi3", "space_group": "Pmm2", "property": "orbital make-up of the electronic states", "method": {"name": "r²SCAN, with Löwdin's projections of the states", "program": "our DFT code", "known_error": "In our tests on 61 crystals, our DFT code and VASP agreed within 0.05 eV on a centre and 1 point on a share nine times in ten, but another choice of orbitals often changes a share by 10 to 60% of itself, and typically moves a centre by 0.1 eV, or by 0.3 for an early metal's d and 0.7 for a metal's p."}, "notes": ["Our DFT code projects the states on free atoms' orbitals, made orthogonal by Löwdin's method, and our own script averages over energy, so counts and shares are approximate.", "A shell's centre is the mean energy of the middle 80% of its filled states, over all its element's atoms, and its marks are the means around their 10% and 90% points. Its count includes its share of the bonds, so a formally empty shell has one too.", "Energies are from the Fermi level, and states are counted down to −12 eV. A shell may have gaps between its marks, so its centre is a mean and needn't be a level. Weight in a distant band can pull a mark far out, and the centre too.", "Densities of states are of both spins, and are converged to about 5%, except beside narrow peaks and in dips. Those at the Fermi level are averaged over about 0.1 eV, so beside a steep edge they take in its tail.", "The rest of the states lies in shells that aren't named, such as most elements' outer s, or in no orbital, as between the atoms. Most metals' empty p shells aren't projected on, so their neighbours' counts and shares take in part of that weight.", "The remaining notes are on the crystal's structure and ground state.", "r²SCAN puts the magnetic metals Cr, Fe and Co too low in energy beside many of their compounds, so one that has been made can seem unstable, most of all where that element is among its competing phases.", "r²SCAN can give a metal moments that are too large, or that the real one lacks, and can choose the wrong order."], "values": {"filled_shells": {"Co 3d": {"electrons_per_atom": 7.7, "centre_eV": -3.09, "lower_mark_eV": -5.1, "upper_mark_eV": -1.0}, "Ni 3d": {"electrons_per_atom": 8.8, "centre_eV": -2.47, "lower_mark_eV": -4.5, "upper_mark_eV": -0.9}}, "states_at_the_fermi_level_per_eV_per_atom": 1.32, "mean_states_per_eV_per_atom_in_ranges_from_the_fermi_level": {"−1.5 to 0 eV": 1.48, "−0.3 to 0 eV": 1.1, "0 to 0.3 eV": 1.33, "0 to 1.5 eV": 0.86}, "shares_at_the_fermi_level_percent": {"Ni 3d": 72, "Co 3d": 21, "the rest": 7}, "states_at_the_fermi_level_per_eV_per_atom_of_its_element": {"Co 3d": 1.09, "Ni 3d": 1.27}}, "structure": {"cell": {"a": 2.452, "b": 4.018, "c": 4.29}, "sites": [["Co", "1a", 0, 0, 0], ["Ni", "1b", 0, 0.5, 0.3256], ["Ni", "1c", 0.5, 0, 0.4986], ["Ni", "1d", 0.5, 0.5, 0.8252]], "relaxed_in": "r²SCAN", "starting_structure": "a calculated one from the Alexandria database"}, "ground_state": {"method": "r²SCAN", "program": "our DFT code", "energy_above_hull_meV_per_atom": 36, "magnetic_order": "ferromagnetic"}, "notes_on_the_results": {"notes": ["Within 1.5 eV of the Fermi level the density of states, per eV and atom and averaged over about 0.1 eV, is highest (3.21) at −1.45 eV. It stays above half of that from −2.38 to −1.07 eV, which reaches beyond those 1.5 eV. Within 1.5 eV of the Fermi level it is lowest (0.32) at the upper end of that range.", "The remaining notes are on the crystal's structure and ground state.", "Another structure of this formula, one built by analogy with a form of CoPt₃, in space group R-3m, lies 21 meV per atom below the crystal."]}, "run_times": {"this_property": ["Our DFT code, r²SCAN single point with density of states (4 atoms, 1,008 k-points, 6,480-point k-mesh for the density of states, spin-polarised): 41 s on 16 vCPUs (Intel Xeon)."]}}